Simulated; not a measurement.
{"formula": "Cu(NH3)2CO3", "space_group": "P2_1/c", "property": "altermagnetism and spin splitting", "method": {"name": "r²SCAN+U+rVV10 (U = 3 eV on Cu)", "program": "dft", "known_error": "Its classing of a given order agreed with a second analysis for all 137 antiferromagnets in our tests, so it is as sure as the calculated order and structure."}, "notes": ["The remaining notes are on the crystal's structure and ground state.", "In our tests on ten oxides and oxychlorides of divalent Cu, the gap in r²SCAN with a U missed measured ones by 0.4 eV on average, and was from 1.0 too narrow to 0.4 too wide.", "r²SCAN+U+rVV10 can choose the wrong magnetic order, or give one to a crystal that really has none."], "caution": "The crystal's structure or ground state is in some doubt; see the notes after the results.", "structure": {"cell": {"a": 5.598, "b": 10.552, "c": 7.182, "beta": 96.78}, "sites": [["Cu", "4e", 0.1343, 0.0717, 0.1903], ["C", "4e", 0.2694, 0.2541, 0.518], ["O", "4e", 0.0628, 0.2436, 0.0841], ["O", "4e", 0.3512, 0.1563, 0.4472], ["O", "4e", 0.3858, 0.139, 0.0346], ["N", "4e", 0.185, 0.5384, 0.2213], ["N", "4e", 0.2645, 0.6012, 0.7349], ["H", "4e", 0.1343, 0.6637, 0.7624], ["H", "4e", 0.1813, 0.0211, 0.6088], ["H", "4e", 0.2895, 0.0062, 0.8279], ["H", "4e", 0.2776, 0.6173, 0.1909], ["H", "4e", 0.348, 0.6331, 0.6247], ["H", "4e", 0.3904, 0.6026, 0.8504]], "relaxed_in": "r²SCAN+U+rVV10 (U = 3 eV on Cu)", "starting_structure": "a calculated one from the Materials Project"}, "values": {"is_altermagnet": false, "largest_spin_moment_within_a_sphere_μB": 0.65, "best_other_order_less_best_altermagnet_meV_per_magnetic_atom": -0.9}, "ground_state": {"method": "r²SCAN+U+rVV10", "program": "dft", "energy_above_hull_meV_per_atom": 38, "magnetic_order": "antiferromagnetic"}, "notes_on_the_results": {"notes": ["In the calculated order, spins are opposed in all of the Cu–Cu pairs at 3.32 Å. The real crystal's pattern can be another.", "It isn't an altermagnet, since an inversion takes one spin's atoms to the other's, which makes the two spins' bands the same at every k-point. Of the orders that were searched, the best altermagnet lies 0.9 meV per Cu higher. That compares the best order of each sort on the structure and k-points of the search's rougher runs, and so leaves out what each gains by relaxing.", "The remaining notes are on the crystal's structure and ground state.", "The lowest calculated mixture of competing phases rests on the fitted energy of Cu, with which that metal's compounds are usually off by 0.1 eV for each of its atoms, and seldom by over 0.3. Alloys and other metal-rich compounds of Cu are left out in r²SCAN+U+rVV10, and one of them might lower the mixture."]}}